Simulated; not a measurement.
{"formula": "La3AuSnSe7", "space_group": "P6_3", "property": "Mössbauer parameters", "of": {"nucleus": "119Sn"}, "method": {"name": "r²SCAN+rVV10", "program": "dft", "known_error": "In our tests its isomer shifts missed 27 measured ones by 0.12 mm/s on average, and its splittings were typically a quarter off, and too large for tin(II)."}, "notes": ["The parameters are for atoms at rest. Velocities are for the γ ray of 23.87 keV. The splitting has the sign of eQVzz, for the excited level's tabulated quadrupole moment Q of −132 mb (Stone, IAEA, INDC(NDS)-0833, 2021).", "The isomer shift is against CaSnO₃ or SnO₂, from the density at the nucleus by a straight line that is fitted to the measured shifts of 27 sites. How well it ranks similar crystals hasn't been tested.", "Spin–orbit coupling is left out, which can move the gradients at and beside Au and Sn. In our tests it moved some heavy elements' by next to nothing, and Bi's in Bi₂Se₃ by over half.", "The remaining notes are on the crystal's structure and ground state.", "The gap in r²SCAN+rVV10 is typically 20 to 30% too narrow, by our tests."], "values": {"sites": {"Sn": {"isomer_shift_mm_per_s": 1.6, "quadrupole_splitting_mm_per_s": 0.23, "Vzz_1e21_V_per_m2": -2.82, "asymmetry": 0, "Vzz_axis": "along c (towards a neighbouring Se)"}}}, "structure": {"cell": {"a": 10.801, "c": 6.294}, "sites": [["La", "6c", 0.1347, 0.3562, 0], ["Au", "2a", 0, 0, 0.468], ["Sn", "2b", "1/3", "2/3", 0.5823], ["Se", "2b", "1/3", "2/3", 0.1869], ["Se", "6c", 0.0879, 0.5721, 0.7493], ["Se", "6c", 0.1032, 0.2688, 0.4811]], "relaxed_in": "r²SCAN+rVV10", "starting_structure": "a guess, made by putting other elements into another crystal's structure, and relaxing or resizing it with learned potentials"}, "ground_state": {"method": "r²SCAN+rVV10", "program": "dft", "energy_above_hull_meV_per_atom": 0, "magnetic_order": "none"}, "notes_on_the_results": {"notes": ["By Löwdin's projections, Sn's valence shell holds 1.25 s and 2.09 p electrons, of which the p orbital along the axis of Vzz holds 0.70 electrons, and the two across it 0.69 each on average. These counts move charge from anions to cations, so they compare only between sites with like neighbours, and to about 0.03 electron. In our tests an imbalance of under 0.2 electron followed the gradient poorly. In a few test crystals an s electron was worth about +3.6 mm/s of shift, and a p electron −0.4."]}, "run_times": {"this_property": ["r²SCAN+rVV10 single point with electric field gradients (24 atoms, 96 k-points): 37 s on 16 vCPUs (AMD EPYC).", "r²SCAN+rVV10 single point (24 atoms, 96 k-points): 52 s on 16 vCPUs (AMD EPYC).", "Together these used 24 vCPU-minutes."]}}